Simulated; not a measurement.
{"formula": "Hg2P2O7·2H2O", "space_group": "P-1", "property": "Seebeck coefficient against doping and temperature", "of": {"carriers": "holes"}, "method": {"name": "Boltzmann equation at a constant relaxation time, on HSE06's bands with spin–orbit coupling, as our own script fitted them to its levels and r²SCAN's", "program": "The DFT code and BoltzTraP2 26.3.1", "known_error": "In our only tests with gaps over 1 eV in r²SCAN, on three oxides and TiCoSb, whose gaps reach 2.2 eV, it fell short of all 14 measured coefficients, typically by a third."}, "notes": ["BoltzTraP2 interpolated the bands from 121 k-points that symmetry leaves distinct, and misses further points near the edges by about 1 meV.", "Each mass is that of one parabolic band with as many holes and the same conductivity or Seebeck coefficient.", "The values without an axis are for grains of all orientations side by side. In so low a symmetry the axes are the conductivity's principal ones, which are found anew at each doping and temperature.", "While one sign of carrier conducts, the coefficient depends on how the relaxation time changes with energy, and not on its length. The second set of values has scattering in proportion to the density of states, which in doped crystals missed measurements by more, nearly always falling short, and sometimes had the wrong sign.", "The highest power factor is sought among the dopings of 10¹⁷ to 10²¹ per cm³ that give the coefficient the carriers' own sign, and leave the Fermi level within 0.5 eV of the gap.", "Doping only moves the Fermi level in the static crystal's bands, which is crude at 10²¹ per cm³. Phonon drag and polarons are left out, and whether the crystal can be so doped or so heated isn't calculated.", "The remaining notes are on the crystal's structure and ground state.", "The gap in r²SCAN is typically 20 to 30% too narrow, by our tests."], "caution": "Some of these results are doubtful; see the notes after them.", "structure": {"cell": {"a": 6.949, "b": 7.444, "c": 7.968, "alpha": 84.65, "beta": 75.13, "gamma": 72.69}, "sites": [["Hg", "2i", 0.1938, 0.2275, 0.0246], ["Hg", "2i", 0.2571, 0.6398, 0.255], ["H", "2i", 0.1737, 0.279, 0.5143], ["H", "2i", 0.189, 0.1088, 0.6444], ["H", "2i", 0.2051, 0.0384, 0.3721], ["H", "2i", 0.4246, 0.9646, 0.2493], ["P", "2i", 0.2244, 0.5351, 0.6875], ["P", "2i", 0.3306, 0.7965, 0.86], ["O", "2i", 0.0072, 0.4321, 0.2269], ["O", "2i", 0.1171, 0.1725, 0.555], ["O", "2i", 0.1622, 0.7646, 0.018], ["O", "2i", 0.2718, 0.4866, 0.4975], ["O", "2i", 0.2746, 0.7331, 0.694], ["O", "2i", 0.2783, 0.9738, 0.2605], ["O", "2i", 0.3109, 0.0068, 0.8211], ["O", "2i", 0.3613, 0.3874, 0.7841], ["O", "2i", 0.4526, 0.315, 0.1316]], "relaxed_in": "r²SCAN", "starting_structure": "a measured one from the Crystallography Open Database"}, "values": {"net_doping_per_cm3": [1e+18, 1e+19, 1e+20, 1e+21], "seebeck_coefficient_microvolt_per_K": {"300 K": [745, 547, 347, 139], "600 K": [770, 571, 372, 167], "900 K": [791, 592, 394, 192]}, "seebeck_coefficient_with_scattering_by_density_of_states_microvolt_per_K": {"300 K": [751, 552, 354, 147], "600 K": [774, 576, 377, 171], "900 K": [792, 594, 395, 192]}, "seebeck_coefficient_by_axis_microvolt_per_K": {"best conducting": {"300 K": [747, 548, 349, 141], "600 K": [765, 567, 367, 160], "900 K": [780, 582, 383, 178]}, "second": {"300 K": [743, 545, 345, 136], "600 K": [780, 581, 382, 181], "900 K": [809, 610, 412, 213]}, "third": {"300 K": [734, 536, 337, 134], "600 K": [783, 585, 386, 188], "900 K": [826, 628, 429, 234]}}, "conductivity_over_relaxation_time_1e18_per_ohm_m_s": {"300 K": [0.0034, 0.034, 0.33, 3.2], "600 K": [0.0026, 0.026, 0.25, 2.3], "900 K": [0.002, 0.02, 0.19, 1.8]}, "conductivity_over_relaxation_time_by_axis_1e18_per_ohm_m_s": {"best conducting": {"300 K": [0.007, 0.07, 0.69, 6.7], "600 K": [0.0053, 0.053, 0.52, 4.7], "900 K": [0.0039, 0.039, 0.39, 3.5]}, "second": {"300 K": [0.0026, 0.026, 0.26, 2.4], "600 K": [0.002, 0.02, 0.2, 1.9], "900 K": [0.0017, 0.017, 0.17, 1.6]}, "third": {"300 K": [0.00049, 0.0049, 0.048, 0.43], "600 K": [0.00037, 0.0037, 0.037, 0.34], "900 K": [0.00032, 0.0032, 0.032, 0.3]}}, "fermi_level_below_the_valence_band_top_eV": {"300 K": [-0.18, -0.12, -0.06, 0.01], "600 K": [-0.39, -0.27, -0.15, -0.02], "900 K": [-0.62, -0.44, -0.26, -0.07]}, "conductivity_mass_in_electron_masses": {"300 K": [8.4, 8.4, 8.4, 8.9], "600 K": [11, 11, 11, 12], "900 K": [14, 14, 14, 16]}, "seebeck_mass_in_electron_masses": {"300 K": [7.0, 7.0, 6.9, 5.5], "600 K": [4.3, 4.2, 4.2, 3.6], "900 K": [3.3, 3.3, 3.3, 3.0]}, "highest_power_factor_over_relaxation_time_1e10_W_per_m_K2_s": {"300 K": 6.9, "600 K": 6.7, "900 K": 6.5}, "doping_at_that_power_factor_per_cm3": {"300 K": 6e+20, "600 K": 7e+20, "900 K": 9e+20}, "seebeck_coefficient_at_that_power_factor_microvolt_per_K": {"300 K": 190, "600 K": 199, "900 K": 198}, "gap_of_these_bands_eV": 3.74}, "ground_state": {"method": "r²SCAN", "program": "dft", "energy_above_hull_meV_per_atom": 5, "magnetic_order": "none"}, "notes_on_the_results": {"notes": ["The holes are so heavy that they may hop rather than move in bands, which the calculation assumes.", "The bands are r²SCAN's, corrected by a fit to HSE06's own levels at 37 k-points. Near the edges the fit misses a point that is left out of it by about 2 meV, on average.", "The bands have a gap of 3.74 eV, against a gap of 2.56 eV in r²SCAN with spin–orbit coupling.", "Within 0.3 eV of their top, the valence bands have maxima at the zone-boundary point k = (0.5, 0, 0) (one valley), at the zone-boundary point k = (0.5, 0.5, 0.5) (one valley, 0.13 eV lower), at the zone-boundary point k = (0, 0.5, 0) (one valley, 0.14 eV lower) and at a point near k = (0.2, 0.52, 0.31) (2 valleys, 0.28 eV lower). Here k is in the reciprocal axes of the conventional cell. Valleys with a barrier of under 15 meV between them count as one."]}, "run_times": {"this_property": ["r²SCAN+SOC single point with band energies, 6 runs (34 atoms, 36 k-points): from 33 s (bands at 7 k-points) to 2.5 min (bands at 61 k-points) on 16 vCPUs (Intel Xeon), summing to 6.9 min.", "Gaussian-process model of a hybrid's correction to the bands, 3 runs: 1 to 2 s each on 4 vCPUs (AMD EPYC), summing to 4 s.", "HSE06+SOC single point with band energies, 5 runs (34 atoms, 12 k-points, bands at 6 k-points, light settings): 1.9 to 3.1 min each on 32 vCPUs (Intel Xeon), summing to 12 min.", "BoltzTraP2, band interpolation and Boltzmann transport (34 atoms, 12 bands, 121 irreducible k-points): 5 s on 4 vCPUs (AMD EPYC).", "BoltzTraP2, band interpolation and search for valleys (34 atoms, 12 bands, 121 irreducible k-points): 3 s on 4 vCPUs (AMD EPYC).", "Together these used 8.3 vCPU-hours."]}}